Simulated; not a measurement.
{"formula": "Zr5MnRu4", "space_group": "P4/mmm", "property": "optical response and colour of a metal", "method": {"name": "r²SCAN", "program": "dft", "known_error": "In our tests on 21 metals, its reflectance near 633 nm missed the measured one by 4 percentage points in the median, but by 19 to 28 in copper, TiN and AuAl₂, and in an earlier test by 38 in VN."}, "notes": ["The spectrum is that of independent particles, without local fields or spin–orbit coupling. The free electrons' damping isn't calculated, but taken as 0.1 eV. The transitions between bands are smeared by 0.1 eV, and their lifetimes, which would smooth peaks and dips, are left out.", "A reflectance is a flat surface's at normal incidence, and the colour is that of its mirror reflection in daylight. They and ε are means over polarisations. The film is free-standing and has that mean ε, and the sunlight is AM1.5G. The sphere is far smaller than the wavelength, and a value for a range is a mean over photon energy. The dip is the lowest clear local minimum from 390 to 750 nm, and its place is only rough.", "These are the figures of the magnetic order that is given, and can change much with that order. The plasma energy and colour can be far off if the moments are false.", "The lowest plasmon is taken as the first energy at which ε₁ rises through zero with an ε₂ under 2, or under 5 if that zero is sharp. The strongest peak of energy loss can lie far higher. Over 8 eV ε₁ often grazes zero, so the plasmon can be many eV wide, and another zero could have counted. Its energy hasn't been tested against measurement.", "The remaining notes are on the crystal's structure and ground state.", "r²SCAN can give a metal moments that are too large, or that the real one lacks, and can choose the wrong order."], "caution": "The crystal's structure or ground state is in some doubt; see the notes after the results.", "structure": {"cell": {"a": 3.246, "c": 16.673}, "sites": [["Zr", "1a", 0, 0, 0], ["Zr", "2g", 0, 0, 0.1969], ["Zr", "2g", 0, 0, 0.3934], ["Mn", "1d", 0.5, 0.5, 0.5], ["Ru", "2h", 0.5, 0.5, 0.0982], ["Ru", "2h", 0.5, 0.5, 0.294]], "relaxed_in": "r²SCAN", "starting_structure": "a calculated one from the Alexandria database"}, "values": {"unscreened_plasma_energy_of_free_electrons_eV": 3.83, "least_unscreened_plasma_energy_over_polarisations_eV": 3.46, "polarisation_of_plasmon_and_onset": "across c", "lowest_plasmon_eV": 12.17, "interband_onset_eV": null, "reflectance_percent": {"450 nm": 47, "550 nm": 51, "633 nm": 54, "650 nm": 54}, "permittivity_at_633_nm": {"ε1": 4.0, "ε2": 23}, "dip_in_reflectance": {"wavelength_nm": 440, "reflectance_percent": 47}, "interband_ε2": {"0.5 eV": 58, "0.75 eV": 43, "1 eV": 41, "1.25 eV": 31, "1.5 eV": 26, "2 eV": 23, "3 eV": 18, "5 eV": 13}, "colour_CIELAB": {"L*": 77, "a*": 0, "b*": 4, "C*": 4}, "sunlight_absorbed_by_an_opaque_piece_percent": 43, "daylight_through_a_10_nm_film_percent": 21, "width_of_hyperbolic_range_eV": 0.0, "absorption_of_a_small_sphere_in_water_um2_per_um3": {"400 to 700 nm": 11, "700 to 1350 nm": 4.7}, "mean_interband_ε2_from_800_to_2500_nm": 38}, "ground_state": {"method": "r²SCAN", "program": "dft", "energy_above_hull_meV_per_atom": 32, "magnetic_order": "ferromagnetic", "kind_of_order_is_decided_in_this_method": false}, "notes_on_the_results": {"notes": ["The free electrons' plasma energy is 3.83 eV (4.0 across c and 3.5 along c). The plasmon is given for light polarised across c, where the crystal conducts best. That polarisation's ε₁ first rises through zero at 0.87 eV, but with an ε₂ of 41 that is too damped to count as a plasmon. The lowest zero that is sharp, or has little loss, is the plasmon at 12.17 eV.", "Up to 8 eV, the mean ε₂ of the transitions between bands has a local peak of 21 at 3.8 eV. For light polarised across c, the ε₂ of the transitions between bands is already over 1 at 0.3 eV, the lowest energy that is looked at, so no onset is given. A clear window, in which it stays under 1 just above the plasmon, is looked for only where the plasmon lies under 5 eV.", "At 633 nm, depending on the polarisation, it reflects 55% across c and 51% along c, a contrast of 5 points by the unrounded values.", "The absorption of a small sphere of it in water has no strong, clear peak between 0.5 and 5 eV, but rises to 40 μm² per μm³ by 5 eV. The sphere's plasmon needs ε₁ near −3.5 and a small ε₂.", "From 1.21 eV to 1.64 eV, ε₁ is negative for one polarisation and positive for another, and that is the widest of several such stretches. But to count as hyperbolic it has to be larger in size than ε₂ in both, and no such range is 0.05 eV wide. Within that stretch it comes nearest at 1.48 eV, where ε is 6.5 + 26i across c and −3.8 + 27i along c.", "The remaining notes are on the crystal's structure and ground state.", "The magnetic order is undecided, since the lowest states are too close to rank with confidence."]}, "run_times": {"this_property": ["r²SCAN single point with independent-particle optics (10 atoms, 968 k-points, 484-point k-mesh for the optics, 175 bands, k·p interpolation between the k-points, spin-polarised): 97 s on 16 vCPUs (AMD EPYC)."]}}